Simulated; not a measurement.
{"formula": "ScPtAuIn", "space_group": "F-43m", "property": "Bader charges", "method": {"name": "r²SCAN, with Bader's analysis of the density", "program": "our DFT code", "known_error": "In our tests on over 100 crystals, our DFT code's and VASP's mean charges of an element differed by 0.01 e in the median, and by about 0.3 e at most, in perchlorates, where our DFT code's match a calculation with all the electrons."}, "notes": ["A Bader charge is not an oxidation state: in a salt it's usually smaller, and in an alloy it also counts how the atoms share the space.", "Our own script averages the atoms' charges, and gives any maximum of the density on a bond between two like atoms of a non-metal or metalloid to those atoms.", "Electrons between the atoms, as in an electride, count as an atom's unless the density has a maximum there.", "The values leave out spin–orbit coupling."], "structure": {"cell": {"a": 6.642}, "sites": [["Sc", "4a", 0, 0, 0], ["Pt", "4c", 0.25, 0.25, 0.25], ["Au", "4d", 0.75, 0.75, 0.75], ["In", "4b", 0.5, 0.5, 0.5]], "relaxed_in": "r²SCAN", "starting_structure": "a calculated one from the Open Quantum Materials Database"}, "values": {"mean_charges_e": {"Sc": 1.68, "Pt": -1.34, "Au": -0.99, "In": 0.66}, "mean_basin_volumes_Å3": {"Sc": 10.4, "Pt": 23.9, "Au": 22.6, "In": 16.4}}, "ground_state": {"method": "r²SCAN", "program": "our DFT code", "energy_above_hull_meV_per_atom": 55, "magnetic_order": "none"}, "run_times": {"this_property": ["Our DFT code, r²SCAN single point with Bader charges (4 atoms, 14×14×14 k-mesh): 13 s on 4 vCPUs (AMD EPYC)."]}}